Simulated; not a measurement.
{"material": "amorphous SiO₂/largely crystalline HfO₂ with an oxide layer of 75% Ge and 25% Zr", "family": "dipole layers between amorphous silica and largely crystalline hafnia", "design": {"dopant": "Zr", "codopant": "Ge", "share": 75}, "added_cations_1e14_per_cm2": {"Ge": 5.44, "Zr": 1.81}, "method": "Learned potentials made this structure. NEP89 quenched the two films, and PET-MAD relaxed them, and then, with every mass set to 25 u, melted the middle of the stack at 5000 K, held it at 3200 K for 4.5 ps, cooled it to 1400 K in 9 ps and then to 100 K, and relaxed it. r²SCAN at 500 eV (PAW, Γ point, dipole correction) then relaxed it for up to 12 steps, towards 0.12 eV/Å. Atoms tagged 0 stayed where the potentials put them, and those tagged 2 moved as one body. The undoped stacks' and crystalline oxides' values were calculated beforehand in the DFT code, with the same PAW files. A threshold shift is the vacuum step of a blank, which is the same stack with a layer of HfO₂, less this stack's.", "check_against_measurements": "This method missed its check: for six elements, differences between mean shifts were 0.32 V off, where 0.25 was allowed and predicting no change gives 0.44. That supports a large change's direction, and not its size. The other quantities are unchecked. No measured shift was compared for Ge. No measured shift was compared for Zr.", "limits": "There is no silicon channel, gate metal or fixed charge, and the layer was put at the interface by hand. The potentials have no explicit long-range electrostatics. PET-MAD's energies favour large dipoles more than r²SCAN's do, so it probably exaggerates differences between layers. The slab's free faces can set its gap. The melt's height is fixed by an assumed volume for each oxide, which the added thickness mostly repeats.", "note": "This is one small glass. Its step scatters from glass to glass by 0.6 to 1.2 V, depending on the layer, so only the mean of many is a prediction. A state's shares are as the DFT code divides it among the atoms, and another division would give other shares.", "zero_of_the_shifts": "The blank only adds HfO₂ to HfO₂, which should shift nothing, yet its vacuum step lies 0.26 ± 0.05 V from that of the stack with no layer, for an unknown cause. So the zero of these shifts is unsure by about that much, and those from the blank were mostly more negative than the measured ones. This layer's mean shift is negative from the blank and positive from the stack with no layer, so the calculation doesn't show which way it moves a threshold.", "threshold_shift_of_all_cells_V": {"mean": -0.076, "standard_error": 0.07, "cells": 124, "mean_from_the_stack_with_no_layer": 0.179}, "r2SCAN": {"vacuum_step_hafnia_less_silica_eV": -0.37, "slab_gap_eV": 3.134, "highest_filled_state_shares": {"O": 0.96, "Si": 0.0, "Hf": 0.04, "Zr": 0.0, "Ge": 0.0}, "lowest_empty_state_shares": {"O": 0.52, "Si": 0.02, "Hf": 0.09, "Zr": 0.23, "Ge": 0.14}, "threshold_shift_V": -1.222, "largest_force_left_eV_per_angstrom": 0.184, "dopants": {"Ge": {"effective_coordination_number": 3.96, "oxygen_bond_angstrom": 1.754, "share_of_its_oxygens_on_Si": 0.24, "share_of_its_oxygens_on_Hf": 0.57}, "Zr": {"effective_coordination_number": 4.26, "oxygen_bond_angstrom": 2.014, "share_of_its_oxygens_on_Si": 0.5, "share_of_its_oxygens_on_Hf": 0.5}}, "Si_O_Si_bridges": 41, "oxygens_on_one_Si": 14, "O_O_bonds": 0}, "structure_from_the_learned_potentials": {"cell_angstrom": [10.5, 10.5, 29.0], "elements": "O O O Si O O Si O O Si Si Si O O Si Si O Si O Si O Si Si Si O O Si O Si O O O Si Si O O Si O O Si O O Si O O O O O O O O O O Si O Si Si O O Si O O O O O O O O Si O O O O O O O Hf Hf Hf Hf Hf Hf O Hf O Hf O O O O Hf O Hf O O O Hf O O Hf O O O O O O Hf Hf O O O O Hf Hf O O O O O O O O O O Hf O O O O O Hf Hf Hf Hf O Hf O Hf O O O O O Hf O O Zr O O Ge Ge O O Ge O Ge O O Ge O O O Zr Ge O O O O", "tags": "100100001000001110111101111100100010100001000010111100110001100001110101211222212111111212221122221122111111212121212111212221212211222212121221111111111111111111111111", "positions_angstrom": [[0.22, 8.504, 14.666], [1.394, 6.51, 7.324], [8.62, 4.161, 5.066], [0.602, 6.577, 10.898], [8.257, 10.079, 8.606], [5.277, 7.773, 5.538], [3.845, 8.242, 6.106], [9.301, 0.424, 6.505], [4.915, 8.305, 10.058], [4.896, 7.31, 8.817], [1.675, 0.043, 8.692], [8.517, 4.153, 8.194], [9.757, 8.275, 7.238], [2.667, 0.768, 7.655], [7.446, 0.743, 9.529], [6.706, 3.694, 13.051], [1.726, 10.316, 12.889], [6.628, 7.547, 6.392], [4.374, 5.858, 9.285], [1.777, 0.921, 11.64], [4.285, 2.205, 9.963], [5.533, 9.412, 11.068], [4.367, 3.67, 6.109], [3.316, 8.434, 16.654], [8.399, 1.104, 10.784], [8.045, 6.381, 11.75], [8.654, 5.009, 11.179], [4.627, 6.364, 11.75], [2.022, 5.938, 5.941], [6.277, 7.185, 7.959], [6.731, 8.809, 11.986], [3.202, 4.806, 5.975], [3.911, 0.792, 6.644], [8.727, 9.536, 7.156], [6.723, 2.183, 9.109], [3.847, 7.892, 7.71], [9.366, 0.923, 12.033], [3.892, 2.138, 5.686], [4.679, 3.568, 7.698], [0.535, 7.675, 8.044], [0.061, 2.708, 6.235], [10.291, 5.207, 11.264], [7.195, 4.681, 5.737], [7.486, 8.92, 6.324], [1.434, 8.998, 8.288], [0.747, 5.16, 5.224], [6.529, 5.777, 16.669], [3.81, 9.864, 5.864], [0.0, 7.21, 9.537], [6.15, 10.494, 10.09], [6.62, 2.793, 14.412], [2.937, 1.93, 12.112], [7.202, 4.192, 7.275], [10.064, 4.243, 5.886], [5.44, 7.179, 14.11], [3.582, 5.72, 10.678], [5.148, 2.332, 8.627], [7.341, 6.294, 5.676], [0.371, 0.977, 8.491], [4.012, 2.897, 11.387], [2.091, 0.155, 10.253], [2.702, 7.331, 5.352], [9.688, 4.899, 7.337], [8.979, 2.593, 8.311], [5.714, 4.137, 5.259], [2.18, 6.501, 10.62], [3.192, 4.221, 11.026], [8.278, 4.8, 9.632], [9.943, 1.676, 7.359], [4.446, 10.01, 12.07], [5.21, 1.019, 7.64], [0.308, 1.586, 11.638], [9.931, 0.742, 23.934], [6.878, 5.173, 13.817], [0.471, 3.933, 17.826], [1.182, 3.135, 21.918], [2.934, 4.552, 22.399], [1.182, 1.89, 23.506], [8.188, 7.134, 23.509], [1.058, 8.936, 19.394], [6.434, 4.554, 22.398], [9.226, 8.536, 16.354], [4.12, 1.627, 14.518], [1.435, 6.706, 14.531], [2.877, 8.657, 18.19], [2.105, 4.014, 16.428], [6.389, 1.312, 16.54], [8.193, 8.384, 21.926], [2.656, 5.152, 17.88], [1.184, 5.663, 22.118], [9.935, 9.799, 22.412], [1.185, 8.384, 21.925], [1.251, 5.078, 19.51], [8.138, 6.752, 19.396], [9.938, 8.431, 23.888], [2.933, 8.433, 23.882], [8.183, 1.888, 23.504], [2.931, 3.185, 23.874], [3.115, 9.905, 16.014], [4.638, 5.832, 17.304], [9.932, 3.184, 23.879], [4.682, 0.414, 22.115], [9.635, 9.309, 20.108], [8.368, 7.039, 15.024], [6.536, 9.173, 20.226], [1.266, 0.321, 18.654], [3.074, 0.576, 18.148], [4.594, 8.561, 19.701], [4.685, 5.667, 22.11], [8.119, 4.04, 18.308], [6.431, 3.184, 23.87], [2.997, 4.477, 20.303], [2.931, 9.801, 22.408], [4.896, 2.667, 15.955], [2.938, 5.99, 23.927], [6.532, 4.497, 20.289], [8.185, 0.411, 22.119], [1.161, 6.924, 19.512], [9.408, 1.9, 16.684], [5.121, 3.862, 17.861], [2.933, 0.744, 23.93], [9.821, 4.711, 20.257], [1.181, 0.412, 22.121], [4.68, 3.141, 21.915], [6.433, 9.802, 22.407], [4.747, 6.692, 19.094], [6.435, 5.991, 23.926], [2.952, 9.572, 20.327], [8.189, 3.135, 21.917], [8.186, 5.664, 22.115], [8.077, 1.524, 15.272], [4.667, 3.52, 19.782], [4.682, 1.89, 23.5], [4.686, 7.137, 23.505], [9.934, 5.989, 23.931], [9.935, 4.55, 22.403], [8.231, 10.058, 15.572], [1.185, 7.136, 23.51], [0.142, 8.502, 17.572], [6.436, 8.433, 23.879], [3.024, 2.206, 16.834], [4.684, 8.389, 21.923], [6.431, 0.744, 23.928], [6.223, 9.717, 16.739], [3.959, 4.472, 15.662], [9.579, 9.785, 12.245], [3.971, 10.233, 14.015], [2.724, 5.658, 13.486], [5.684, 9.76, 14.816], [8.108, 8.45, 19.855], [7.619, 5.446, 15.44], [0.531, 7.442, 12.337], [4.987, 10.079, 18.275], [9.374, 3.524, 17.263], [2.618, 7.096, 16.075], [0.455, 9.094, 13.028], [5.36, 3.331, 12.209], [8.864, 1.478, 13.452], [8.139, 5.04, 19.772], [7.78, 8.784, 17.801], [3.912, 1.811, 19.433], [7.991, 3.768, 12.04], [7.16, 7.386, 13.184], [3.968, 6.86, 13.289], [4.894, 7.969, 16.702], [8.743, 4.138, 15.67], [2.93, 8.224, 13.691], [0.826, 5.037, 15.295]]}, "structure_after_r2SCAN": {"cell_angstrom": [10.5, 10.5, 29.0], "elements": "O O O Si O O Si O O Si Si Si O O Si Si O Si O Si O Si Si Si O O Si O Si O O O Si Si O O Si O O Si O O Si O O O O O O O O O O Si O Si Si O O Si O O O O O O O O Si O O O O O O O Hf Hf Hf Hf Hf Hf O Hf O Hf O O O O Hf O Hf O O O Hf O O Hf O O O O O O Hf Hf O O O O Hf Hf O O O O O O O O O O Hf O O O O O Hf Hf Hf Hf O Hf O Hf O O O O O Hf O O Zr O O Ge Ge O O Ge O Ge O O Ge O O O Zr Ge O O O O", "tags": "100100001000001110111101111100100010100001000010111100110001100001110101211222212111111212221122221122111111212121212111212221212211222212121221111111111111111111111111", "positions_angstrom": [[0.109, 8.233, 14.609], [1.394, 6.51, 7.324], [8.62, 4.161, 5.066], [0.525, 6.437, 10.824], [8.257, 10.079, 8.606], [5.277, 7.773, 5.538], [3.845, 8.242, 6.106], [9.301, 0.424, 6.505], [4.945, 8.298, 10.048], [4.896, 7.31, 8.817], [1.675, 0.043, 8.692], [8.517, 4.153, 8.194], [9.757, 8.275, 7.238], [2.667, 0.768, 7.655], [7.462, 0.704, 9.587], [6.701, 3.432, 13.099], [1.736, 10.107, 12.888], [6.628, 7.547, 6.392], [4.373, 5.846, 9.255], [1.79, 0.789, 11.7], [4.274, 2.125, 9.944], [5.565, 9.296, 11.161], [4.367, 3.67, 6.109], [3.12, 7.979, 16.72], [8.508, 1.072, 10.76], [7.956, 6.199, 11.853], [8.566, 4.864, 11.208], [4.459, 6.345, 11.717], [2.022, 5.938, 5.941], [6.277, 7.185, 7.959], [6.671, 8.578, 12.099], [3.202, 4.806, 5.975], [3.911, 0.792, 6.644], [8.727, 9.536, 7.156], [6.71, 2.126, 9.148], [3.847, 7.892, 7.71], [9.391, 0.79, 12.057], [3.892, 2.138, 5.686], [4.679, 3.568, 7.698], [0.535, 7.675, 8.044], [0.061, 2.708, 6.235], [10.206, 5.079, 11.215], [7.195, 4.681, 5.737], [7.486, 8.92, 6.324], [1.434, 8.998, 8.288], [0.747, 5.16, 5.224], [6.434, 5.28, 16.731], [3.81, 9.864, 5.864], [-0.054, 7.165, 9.498], [6.247, 10.44, 10.291], [6.547, 2.458, 14.413], [2.948, 1.815, 12.131], [7.202, 4.192, 7.275], [10.064, 4.243, 5.886], [5.35, 6.699, 14.135], [3.527, 5.63, 10.608], [5.148, 2.332, 8.627], [7.341, 6.294, 5.676], [0.371, 0.977, 8.491], [4.006, 2.784, 11.389], [2.069, 0.107, 10.26], [2.702, 7.331, 5.352], [9.688, 4.899, 7.337], [8.979, 2.593, 8.311], [5.714, 4.137, 5.259], [2.078, 6.294, 10.474], [3.226, 4.121, 10.994], [8.198, 4.753, 9.638], [9.943, 1.676, 7.359], [4.426, 9.863, 12.127], [5.21, 1.019, 7.64], [0.343, 1.488, 11.776], [9.82, 0.076, 24.142], [6.929, 4.858, 13.904], [0.37, 3.49, 17.912], [1.07, 2.469, 22.127], [2.823, 3.886, 22.608], [1.07, 1.223, 23.714], [8.076, 6.468, 23.718], [0.931, 8.45, 19.463], [6.322, 3.887, 22.607], [9.122, 8.214, 16.352], [4.011, 1.245, 14.606], [1.237, 6.33, 14.485], [2.729, 8.184, 18.272], [1.997, 3.66, 16.512], [6.244, 0.859, 16.525], [8.082, 7.717, 22.135], [2.541, 4.784, 17.986], [1.072, 4.996, 22.327], [9.823, 9.132, 22.62], [1.074, 7.718, 22.134], [1.152, 4.582, 19.642], [8.004, 6.183, 19.568], [9.826, 7.764, 24.097], [2.822, 7.766, 24.09], [8.072, 1.221, 23.712], [2.82, 2.519, 24.083], [3.098, 9.505, 16.134], [4.588, 5.346, 17.481], [9.821, 2.517, 24.088], [4.571, -0.252, 22.324], [9.519, 8.694, 20.316], [8.369, 6.646, 15.114], [6.469, 8.57, 20.399], [1.226, -0.123, 18.836], [2.985, 0.118, 18.187], [4.487, 8.071, 19.841], [4.574, 5.0, 22.319], [8.02, 3.529, 18.44], [6.319, 2.518, 24.078], [2.873, 3.889, 20.454], [2.82, 9.134, 22.617], [4.787, 2.275, 16.041], [2.827, 5.324, 24.136], [6.448, 3.888, 20.481], [8.074, -0.256, 22.328], [0.972, 6.42, 19.624], [9.26, 1.45, 16.734], [4.985, 3.389, 18.049], [2.821, 0.078, 24.139], [9.728, 4.134, 20.434], [1.069, -0.254, 22.33], [4.569, 2.474, 22.124], [6.321, 9.135, 22.616], [4.672, 6.222, 19.25], [6.323, 5.324, 24.135], [2.815, 8.916, 20.523], [8.077, 2.469, 22.126], [8.074, 4.997, 22.324], [7.953, 1.122, 15.278], [4.563, 2.948, 19.968], [4.57, 1.224, 23.708], [4.575, 6.47, 23.714], [9.822, 5.322, 24.14], [9.823, 3.884, 22.612], [8.157, 9.682, 15.42], [1.073, 6.469, 23.719], [-0.019, 8.175, 17.66], [6.324, 7.766, 24.088], [2.926, 1.816, 16.94], [4.573, 7.722, 22.132], [6.319, 0.077, 24.137], [6.02, 9.236, 16.754], [3.865, 4.091, 15.791], [9.63, 9.65, 12.167], [3.882, 9.868, 14.061], [2.639, 5.351, 13.512], [5.582, 9.235, 14.783], [8.032, 7.763, 20.296], [7.6, 5.077, 15.541], [0.514, 7.268, 12.266], [4.882, 9.533, 18.378], [9.265, 3.057, 17.364], [2.23, 6.807, 16.082], [0.43, 8.887, 13.016], [5.34, 3.179, 12.236], [8.801, 1.254, 13.474], [8.044, 4.448, 19.949], [7.543, 8.25, 17.538], [3.881, 1.238, 19.54], [7.949, 3.571, 12.026], [7.063, 7.156, 13.334], [3.851, 6.573, 13.328], [4.66, 7.424, 16.718], [8.707, 3.768, 15.801], [2.83, 7.942, 13.735], [0.758, 4.645, 15.303]]}, "run_times": ["melt and quench of 2 cells with the learned potential PET-MAD, 64 runs (168 atoms): 2,061 to 5,232 s each on 4 vCPUs (AMD EPYC, Intel Xeon).", "r²SCAN relaxation, 128 runs (168 atoms): 105 to 713 s each on 16 vCPUs (AMD EPYC, Intel Xeon).", "HSE06 single point, 3 runs (168 atoms): 410 to 518 s each on 16 vCPUs (AMD EPYC)."]}